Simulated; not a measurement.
{"formula": "Cu2P2O7", "space_group": "C2/m", "property": "magnetic ground state among collinear orders", "method": {"name": "r²SCAN+U (U = 3 eV on Cu)", "program": "dft", "known_error": "It can choose the wrong order, or give one to a crystal that really has none, and on three antiferromagnets of divalent Cu in our tests, r²SCAN with a U made the strongest coupling 1.3 to 1.9 times the measured one. Its competing phases and elements may have used any of our builds. Put on one zero, their energies agreed within 0.13 meV per atom in nine of ten, but about one magnetic run in fifty ended in another state."}, "notes": ["The moments are spins alone, and a site's is that within a sphere whose radius is about 0.4 of its atom's shortest bond.", "A label such as O3 counts that element's sites, in the structure's order.", "In our tests on ten oxides and oxychlorides of divalent Cu, the gap in r²SCAN with a U missed measured ones by 0.4 eV on average, and was from 1.0 too narrow to 0.4 too wide."], "caution": "Some of these results are doubtful; see the notes after them.", "structure": {"cell": {"a": 6.893, "b": 8.129, "c": 4.571, "beta": 109.56}, "sites": [["Cu", "4g", 0, 0.3119, 0], ["P", "4i", 0.2008, 0, 0.4081], ["O", "2c", 0, 0, 0.5], ["O", "4i", 0.3794, 0, 0.7209], ["O", "8j", 0.204, 0.1549, 0.2269]], "relaxed_in": "r²SCAN+U (U = 3 eV on Cu)", "starting_structure": "a calculated one from the Materials Project"}, "values": {"magnetic_order": "antiferromagnetic", "kind_of_order_is_decided_in_this_method": true, "net_moment_μB_per_formula_unit": 0.0, "site_moments_μB": {"Cu": [0.76, -0.76], "O3": [0.04, -0.04]}, "list_of_orders": [{"order": "the ground state's order (spins opposed in all of the Cu–Cu pairs at 3.05 Å, all at 3.59 Å and all at 4.57 Å)", "energy_meV_per_magnetic_atom": -12.1}, {"order": "spins opposed in all of the Cu–Cu pairs at 3.05 Å, none at 3.59 Å and none at 4.57 Å", "energy_meV_per_magnetic_atom": -12.1}, {"order": "spins opposed in none of the Cu–Cu pairs at 3.05 Å, half at 3.59 Å and none at 4.57 Å", "energy_meV_per_magnetic_atom": -6.5}, {"order": "spins opposed in none of the Cu–Cu pairs at 3.05 Å, half at 3.59 Å and all at 4.57 Å", "energy_meV_per_magnetic_atom": -6.5}, {"order": "parallel spins", "energy_meV_per_magnetic_atom": 0}]}, "ground_state": {"method": "r²SCAN+U", "program": "dft", "energy_above_hull_meV_per_atom": 0}, "notes_on_the_results": {"notes": ["By their coarse meshes of k-points, the list's energies can be several meV off.", "The crystal's relaxation began in space group C2 with 11 atoms in the primitive cell, and ended within 0.03 Å of the higher symmetry of space group C2/m.", "Spins are opposed in all of the Cu–Cu pairs at 3.06 Å and in all at 3.59 Å.", "This is the lowest state found from 13 collinear starts. The list's distances and energies, per Cu, are from rougher runs with fewer k-points, on the structure relaxed from parallel spins. With the two compared states relaxed and with the full k-points, this state lies 12.4 meV per Cu below parallel spins. The list leaves out further states, from −6.0 up.", "The electrons with a U may settle in several states, and this is the lowest that a search found in this cell."]}}